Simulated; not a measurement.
{"molecule": "Ru(allyl)I(CO)3", "what": "The cross section and rate for the ionisation of (allyl)tricarbonyliodoruthenium by electrons, with its polarisability, in the gas", "formula": "C6H5IO3Ru", "ligands": {"allyl": "allyl", "CO": "carbonyl"}, "about": "Each species is calculated as one molecule in vacuum, in its lowest form found. Molecules are chosen to fill series, and some have never been made.", "series": ["The ions of Ru(allyl)(CO)3X, in the gas", "The ions of Ru(allyl)I(CO)ₙ, in the gas"], "method": {"structure": "The lowest form found of the neutral, a singlet, from starts that the learned potential OrbMol-v2 proposed. It was relaxed in ωB97X-D3(BJ), in PySCF.", "cross_section": "The binary-encounter-Bethe (BEB) model of Kim and Rudd (Phys. Rev. A 50, 3954), a formula with no fitted constant, on the binding and kinetic energies of Hartree–Fock orbitals from PySCF 2.15.1. Those are in def2-TZVP. The level with the largest share (92%) of the orbital that ωB97X-D3(BJ)'s ion lacks is moved to ωB97M-V's vertical ionisation energy, as is any that lies above that, and the others keep Hartree–Fock's energies, which are often too deep. The rates depend strongly on those levels, so they're rougher than the peak. It's the total over all the ions that a collision gives, but leaves out excitation followed by autoionisation. Orbitals of like energies are listed together. Atoms beyond Ne have that basis uncontracted, and SBKJC core potentials, after Huo and Kim (Chem. Phys. Lett. 319, 576). Ionisation from those cores is left out.", "on_G₀W₀'s_levels": "The same sum, on ωB97X-D3(BJ)'s orbitals in that basis, with their binding energies from PySCF's G₀W₀ (density-fitted, by analytic continuation), and with no level moved. Each estimates a band of the photoelectron spectrum, without spin–orbit coupling, though beyond about 20 eV a real band often breaks up into satellites. Levels that DFT puts deeper than 40 eV only keep DFT's energies, and are marked so. A level's make-up is Löwdin's, in the free atoms' orbitals.", "dipole_and_polarisability": "ωB97M-V without its VV10 term, in PySCF, with all electrons in x2c-TZVPPall and diffuse functions. The polarisability is the electronic part alone, from the dipole in small static fields."}, "checks_against_measurements": ["On 1 measured peak cross section of a transition metal's compound, BEB on Hartree–Fock's levels is off by 0.30 Å² (2.0%), but that is too few to judge. BEB on G₀W₀'s levels is off by 9.7%.", "The rates, and the cross sections away from the peak, aren't checked.", "On 23 measured first photoelectron bands of transition metals' compounds (mostly closed shells), G₀W₀ is off by a mean of 0.25 eV (2.6%) and at most 0.7 eV, which passes the limit of 5% that was set beforehand. Their deeper levels aren't checked.", "On 16 measured polarisabilities (of hydrides, halides, three metallocenes and OsO4), ωB97M-V is off by a mean of 0.31 Å³ (3.6%), which passes the limit of 6% that was set beforehand, as do its trends. It had no case like this one, so this counts as unchecked."], "vertical_ionisation_energy_eV": {"ωB97M-V": 8.18, "PBE0-D3(BJ)": 8.2, "r²SCAN-D4": 8.21, "B2GP-PLYP-D3(BJ)": 8.25}, "Hartree–Fock_orbitals_[binding_eV,kinetic_eV,electrons]": [[8.8, 17.5, 4, "moved to the ionisation energy"], [10.0, 21.2, 2], [10.3, 34.6, 2], [11.7, 52.9, 2], [12.7, 59.5, 4], [13.0, 40.8, 2], [15.3, 32.4, 4], [16.9, 32.8, 2], [17.9, 53.8, 6], [18.2, 47.6, 4], [18.6, 50.6, 6], [19.0, 39.9, 2], [19.2, 45.8, 2], [21.5, 33.0, 2], [22.5, 69.8, 2], [22.7, 53.1, 4], [23.3, 40.5, 2], [25.8, 38.0, 2], [30.3, 39.5, 2], [41.9, 77.8, 6], [61.8, 59.7, 6], [89.2, 37.2, 2], [308.6, 436.1, 12], [562.8, 794.4, 6]], "BEB_cross_section_Å²": {"10 eV": 1.12, "12 eV": 2.82, "15 eV": 5.51, "20 eV": 9.84, "30 eV": 17.0, "50 eV": 23.0, "70 eV": 24.4, "100 eV": 23.9, "200 eV": 19.3, "500 eV": 11.5, "1000 eV": 7.05}, "its_peak": {"eV": 76, "Å²": 24.5}, "BEB_rate_coefficient_for_Maxwellian_electrons_m³_per_s": {"kT = 2 eV": {"value": 1.4e-15, "with_the_methods'_highest_and_lowest_ionisation_energies": [1.4e-15, 1.4e-15]}, "kT = 3 eV": {"value": 8.2e-15, "with_the_methods'_highest_and_lowest_ionisation_energies": [8e-15, 8.2e-15]}, "kT = 5 eV": {"value": 4.1e-14, "with_the_methods'_highest_and_lowest_ionisation_energies": [4.1e-14, 4.1e-14]}, "kT = 10 eV": {"value": 1.8e-13, "with_the_methods'_highest_and_lowest_ionisation_energies": [1.8e-13, 1.8e-13]}}, "on_G₀W₀'s_levels": {"G₀W₀_levels_[binding_eV,kinetic_eV,electrons,make-up]": [[8.5, 19.2, 4, "88% I 5p"], [9.5, 26.3, 2, "68% I 5p"], [9.8, 41.1, 2, "56% C 2p, 25% Ru 4d"], [9.8, 58.5, 2, "64% Ru 4d"], [10.5, 56.0, 4, "66% Ru 4d"], [12.0, 35.2, 2, "70% C 2p"], [14.0, 33.3, 4, "61% C 2p, 29% H 1s"], [15.3, 33.8, 2, "66% C 2p, 22% H 1s"], [16.2, 53.9, 12, "52% O 2p, 27% C 2p"], [16.3, 46.9, 2, "40% O 2p, 37% C 2p"], [16.6, 51.4, 4, "50% O 2p, 32% C 2p"], [17.1, 34.3, 2, "53% C 2p"], [19.1, 45.1, 2, "24% C 2p, 23% C 2s"], [19.3, 68.7, 2, "47% O 2p, 22% C 2s"], [19.5, 59.3, 4, "34% O 2p, 24% C 2s"], [19.9, 13.0, 2, "82% I 5s"], [22.4, 39.1, 2, "48% C 2s, 25% C 2p"], [25.9, 40.3, 2, "65% C 2s"], [35.3, 79.0, 6, "57% O 2s"], [54.6, 60.1, 6, "98% Ru 4p", "DFT's"], [78.1, 37.5, 2, "93% Ru 4s", "DFT's"], [282.3, 435.4, 12, "99% C 1s", "DFT's"], [525.9, 793.7, 6, "100% O 1s", "DFT's"]], "BEB_cross_section_Å²": {"10 eV": 0.93, "12 eV": 2.97, "15 eV": 6.1, "20 eV": 11.7, "30 eV": 20.2, "50 eV": 26.8, "70 eV": 28.2, "100 eV": 27.4, "200 eV": 22.0, "500 eV": 13.0, "1000 eV": 7.95}, "its_peak": {"eV": 74, "Å²": 28.2}, "BEB_rate_coefficient_for_Maxwellian_electrons_m³_per_s": {"kT = 2 eV": 1.4e-15, "kT = 3 eV": 8.8e-15, "kT = 5 eV": 4.7e-14, "kT = 10 eV": 2.1e-13}, "agreement": "Its first level, at 8.46 eV, is within 1% of ωB97M-V's vertical ionisation energy without its spin–orbit shift. Its peak is 15% above that on Hartree–Fock's levels, and its rate at kT = 3 eV is 7% above theirs."}, "in_ωB97M-V": {"dipole_moment_D": 4.45, "mean_polarisability_Å³": 22.3}, "atoms_in_ωB97X-D3(BJ)_Å": "Ru 0.000 0.000 0.000; C 0.689 0.721 -1.998; C -0.714 0.542 -2.022; C -1.575 1.156 -1.082; H 1.118 1.695 -1.757; H 1.293 0.079 -2.646; H -1.111 -0.301 -2.602; H -2.619 0.832 -1.064; H -1.385 2.176 -0.744; I 0.861 2.381 1.005; C -0.955 -0.080 1.682; O -1.536 -0.102 2.658; C 1.743 -0.598 0.593; O 2.778 -0.934 0.918; C -0.539 -1.736 -0.513; O -0.854 -2.797 -0.791", "run_times": ["ωB97X-D3(BJ) relaxations of a neutral species, with its vibrations, and its single points in four functionals and with spin–orbit coupling, and its ions at that structure, its Hartree–Fock orbitals and its dipole in small fields, in PySCF (16 atoms): 1,920 s on 16 vCPUs (AMD EPYC).", "ωB97X-D3(BJ) single points of a neutral and its cation, with the neutral's Hartree–Fock orbitals and G0W0 levels, in PySCF (16 atoms): 699 s on 16 vCPUs (AMD EPYC)."]}